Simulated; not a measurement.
{"formula": "Zr2GaN", "space_group": "P6_3/mmc", "property": "relaxed structure and formation energy", "method": {"name": "r²SCAN", "program": "dft", "known_error": "On compounds other than oxides and halides in our tests, it missed measured formation enthalpies by 0.06 eV per atom and volumes by 1.6% on average. Its competing phases and elements may have used one too. Put on one zero, their energies agreed within 0.13 meV per atom in nine of ten, but about one magnetic run in fifty ended in another state."}, "notes": ["A learned potential took the relaxation's first steps, and DFT finished it. No distortion of lower symmetry was looked for, except any that an order of spins or orbitals brings, so the crystal may be unstable against one.", "The hull is built from a list of measured and predicted phases of these elements, in the same method. Most of those were relaxed by a learned potential and then loosely by DFT, which in a few left the potential's cell as it was.", "In our tests the cohesive energies of 22 transition metals missed by 0.4 eV per atom on average, and a compound carries its elements' errors in proportion.", "The states at the Fermi level are averaged over about 0.1 eV.", "The formation energy is relative to ω-Zr (lower in r²SCAN than its usual form), α-Ga and N₂ molecules.", "Our list of phases has no other structure of this formula, so none was compared."], "structure": {"cell": {"a": 3.263, "c": 13.978}, "sites": [["Zr", "4f", "1/3", "2/3", 0.5906], ["Ga", "2c", "1/3", "2/3", 0.25], ["N", "2a", 0, 0, 0]], "relaxed_in": "r²SCAN", "before_relaxation": {"source": "a calculated one, made by putting other elements into a structure from the Materials Project or the Crystallography Open Database and relaxing it with the learned potential PET-OMat", "space_group": "P6_3/mmc", "cell": {"a": 3.265, "c": 14.08}, "sites": [["Zr", "4f", "1/3", "2/3", 0.5901], ["Ga", "2c", "1/3", "2/3", 0.25], ["N", "2a", 0, 0, 0]]}}, "values": {"formation_energy_eV_per_atom": -1.269, "energy_above_hull_meV_per_atom": 69, "cohesive_energy_eV_per_atom": 6.02, "band_gap_eV": 0.0, "states_at_fermi_level_per_eV_per_atom": 0.31, "unenhanced_sommerfeld_coefficient_mJ_per_K2_per_mol_of_atoms": 0.73, "density_g_per_cm3": 6.86, "volume_Å3_per_atom": 16.11, "magnetic_order": "none", "dimensions_of_bonding": 3, "is_polar": false, "nearest_neighbours_Å": {"Zr–N": 2.27, "Zr–Ga": 2.92}, "neighbours": {"Zr": "3 N at 2.27 Å, 3 Ga at 2.92 Å and 9 Zr (3 at 3.16 and 6 at 3.26 Å)", "Ga": "6 Zr at 2.92 Å and 6 Ga at 3.26 Å [anticuboctahedron]", "N": "6 Zr at 2.27 Å [NZr₆ octahedron]"}, "lowest_mixture_of_other_formulas": [{"formula": "ZrGa", "space_group": "I4_1/amd", "share_of_atoms": 0.5, "formation_energy_eV_per_atom": -0.724, "structure_is_from": "the Materials Project"}, {"formula": "ZrN", "space_group": "P6_3/mmc", "share_of_atoms": 0.5, "formation_energy_eV_per_atom": -1.953, "structure_is_from": "our own calculations"}], "energy_above_that_mixture_meV_per_atom": 69}, "notes_on_the_results": {"notes": ["Through its 3 N, Zr shares edges with 3 Zr, and corners with 9 Zr (Zr–N–Zr 92 to 180°). That count leaves out Ga.", "The ZrN in the mixture lies 16 meV per atom below a measured form, which is in space group Fm-3m (COD 1538058).", "The relaxed crystal is itself among the listed phases, one built by analogy with a form of Zr₂InN.", "No lower state came from starting with parallel spins."]}, "run_times": {"relaxation_and_ground_state": ["r²SCAN single point, 5 runs (8 atoms): from 6 s (363 k-points, spin-polarised, light settings) to 11 s (900 k-points) on 4 vCPUs, summing to 39 s.", "r²SCAN relaxation (8 atoms, 432 k-points, 4 steps): 7 s on 4 vCPUs (Intel Xeon 6975P-C).", "r²SCAN single point with band energies (8 atoms, 432 k-points, bands at 150 k-points): 10 s on 4 vCPUs (Intel Xeon 6975P-C).", "Together these used 3.7 vCPU-minutes."]}}